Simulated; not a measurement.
{"formula": "HfNbGa6", "space_group": "P4/mmm", "property": "optical response and colour of a metal", "method": {"name": "r²SCAN", "program": "dft", "known_error": "In our tests on 21 metals, its reflectance near 633 nm missed the measured one by 4 percentage points in the median, but by 19 to 28 in copper, TiN and AuAl₂, and in an earlier test by 38 in VN."}, "notes": ["The spectrum is that of independent particles, without local fields or spin–orbit coupling. The free electrons' damping isn't calculated, but taken as 0.1 eV. The transitions between bands are smeared by 0.1 eV, and their lifetimes, which would smooth peaks and dips, are left out.", "A reflectance is a flat surface's at normal incidence, and the colour is that of its mirror reflection in daylight. They and ε are means over polarisations. The film is free-standing and has that mean ε, and the sunlight is AM1.5G. The sphere is far smaller than the wavelength, and a value for a range is a mean over photon energy.", "The lowest plasmon is taken as the first energy at which ε₁ rises through zero with an ε₂ under 2, or under 5 if that zero is sharp. The strongest peak of energy loss can lie far higher. Over 8 eV ε₁ often grazes zero, so the plasmon can be many eV wide, and another zero could have counted. Its energy hasn't been tested against measurement."], "structure": {"cell": {"a": 3.818, "c": 8.895}, "sites": [["Hf", "1a", 0, 0, 0], ["Nb", "1d", 0.5, 0.5, 0.5], ["Ga", "1b", 0, 0, 0.5], ["Ga", "1c", 0.5, 0.5, 0], ["Ga", "4i", 0, 0.5, 0.2538]], "relaxed_in": "r²SCAN", "starting_structure": "a calculated one, made by putting other elements into a structure from the Materials Project or the Crystallography Open Database and relaxing it with the learned potential PET-OMat"}, "values": {"unscreened_plasma_energy_of_free_electrons_eV": 3.45, "least_unscreened_plasma_energy_over_polarisations_eV": 3.06, "polarisation_of_plasmon_and_onset": "across c", "lowest_plasmon_eV": 15.71, "interband_onset_eV": null, "reflectance_percent": {"450 nm": 59, "550 nm": 54, "633 nm": 52, "650 nm": 52}, "permittivity_at_633_nm": {"ε1": 18, "ε2": 23}, "interband_ε2": {"0.5 eV": 29, "0.75 eV": 24, "1 eV": 20, "1.25 eV": 20, "1.5 eV": 22, "2 eV": 23, "3 eV": 33, "5 eV": 15}, "colour_CIELAB": {"L*": 78, "a*": -1, "b*": -5, "C*": 5}, "sunlight_absorbed_by_an_opaque_piece_percent": 46, "daylight_through_a_10_nm_film_percent": 14, "width_of_hyperbolic_range_eV": 0.0, "absorption_of_a_small_sphere_in_water_um2_per_um3": {"400 to 700 nm": 6.2, "700 to 1350 nm": 3.2}, "mean_interband_ε2_from_800_to_2500_nm": 22}, "ground_state": {"method": "r²SCAN", "program": "dft", "energy_above_hull_meV_per_atom": 0, "magnetic_order": "none"}, "notes_on_the_results": {"notes": ["The free electrons' plasma energy is 3.45 eV (3.6 across c and 3.1 along c). The plasmon is given for light polarised across c, where the crystal conducts best. That polarisation's ε₁ first rises through zero at 0.60 eV, but with an ε₂ of 27 that is too damped to count as a plasmon. The lowest zero that is sharp, or has little loss, is the plasmon at 15.71 eV.", "Up to 8 eV, the mean ε₂ of the transitions between bands has local peaks of 29 at 0.5 eV and 34 at 2.6 eV. For light polarised across c, the ε₂ of the transitions between bands is already over 1 at 0.3 eV, the lowest energy that is looked at, so no onset is given. A clear window, in which it stays under 1 just above the plasmon, is looked for only where the plasmon lies under 5 eV.", "At 633 nm, depending on the polarisation, it reflects 51% across c and 54% along c, a contrast of 3 points.", "The absorption of a small sphere of it in water has no strong, clear peak between 0.5 and 5 eV, but rises to 34 μm² per μm³ by 5 eV. The sphere's plasmon needs ε₁ near −3.5 and a small ε₂.", "From 2.90 eV to 3.32 eV, ε₁ is negative for one polarisation and positive for another, and that is the widest of several such stretches. But to count as hyperbolic it has to be larger in size than ε₂ in both, and no such range is 0.05 eV wide. Within that stretch it comes nearest at 3.08 eV, where ε is 5.3 + 32i across c and −4.8 + 29i along c."]}, "run_times": {"this_property": ["r²SCAN single point with independent-particle optics (8 atoms, 486 k-points, 109 bands, k·p interpolation between the k-points): 78 s on 4 vCPUs (AMD EPYC)."]}}